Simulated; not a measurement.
{"formula": "Hf12ZrN7", "space_group": "R-3", "property": "vacancy", "of": {"defect": "Zr vacancy", "charge": 0}, "method": {"name": "r²SCAN supercell, relaxed in a fixed cell", "program": "dft", "known_error": "In 25 pure metals the vacancy's energy was 0.3 eV from the measured one on average and up to 1.1 eV off; no alloy or metallic compound was checked, and of magnetic compounds only two oxides, whose O vacancies were 0.3 and 0.9 eV too high."}, "notes": ["It is in a supercell of 80 atoms that repeats every 11.5 Å.", "In the compound the chemical potential of Zr is at most its element's, and wherever it is lower, the vacancy costs less by as much.", "The values leave out spin–orbit coupling."], "values": {"formation_energy_with_its_atom_put_in_its_element_eV": 3.74, "the_same_with_no_atom_moved_eV": 4.69, "element_as": "ω-Zr (space group P6/mmm, lower in r²SCAN than its usual form)", "change_of_net_moment_muB": 0.0}, "structure": {"cell": {"a": 11.523, "c": 7.895}, "sites": [["Hf", "18f", 0.0265, 0.4379, 0.6624], ["Hf", "18f", 0.0532, 0.8782, 0.3307], ["Zr", "3a", 0, 0, 0], ["N", "3b", 0, 0, 0.5], ["N", "18f", 0.0522, 0.872, 0.8316]], "relaxed_in": "r²SCAN", "starting_structure": "a calculated one from the Alexandria database"}, "ground_state": {"method": "r²SCAN", "program": "dft", "energy_above_hull_meV_per_atom": 94, "magnetic_order": "none"}, "notes_on_the_results": {"notes": ["Relaxing moves the nearest atoms: 6 N by 0.10 Å outwards.", "A learned potential (PET-OMat) gave DFT its first guess, and found no other low minimum by pushing the atoms around this vacancy."]}, "run_times": {"this_property": ["The learned potential PET-OMat, relaxations of a supercell with a vacancy (79 atoms, 1 defect position): 22 s on 16 vCPUs (Intel Xeon).", "r²SCAN relaxation in a fixed cell, 2 runs (16 k-points, 5 steps): 35 s (80 atoms) and 39 s (79 atoms) on 16 vCPUs (AMD EPYC).", "r²SCAN single point, 4 runs (79 atoms): from 19 s (16 k-points) to 2.2 min (5×5×5 k-mesh) on 16 vCPUs, summing to 4.4 min.", "r²SCAN single point, 2 runs (20 atoms): 11 s (4×4×4 k-mesh) and 2.1 min (500 k-points) on 4 vCPUs (Intel Xeon).", "Together these used 1.8 vCPU-hours.", "Its runs, timed or not, include those on the perfect crystal, but not any shared ones behind its element's energy."]}}